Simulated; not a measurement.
{"formula": "Ti2VS4", "space_group": "C2/m", "property": "relaxed structure and formation energy", "method": {"name": "r²SCAN", "program": "dft", "known_error": "On magnetic metals in our tests, it missed measured formation enthalpies by 0.08 eV per atom and volumes by 2% on average. Its competing phases and elements may have used any of our builds. Put on one zero, their energies agreed within 0.13 meV per atom in nine of ten, but about one magnetic run in fifty ended in another state."}, "notes": ["A learned potential took the relaxation's first steps, and DFT finished it. No distortion of lower symmetry was looked for, except any that an order of spins or orbitals brings, so the crystal may be unstable against one.", "The hull is built from a list of measured and predicted phases of these elements, in the same method. Most of those were relaxed by a learned potential and then loosely by DFT, which in a few left the potential's cell as it was.", "In our tests the cohesive energies of 22 transition metals missed by 0.4 eV per atom on average, and a compound carries its elements' errors in proportion.", "The states at the Fermi level are averaged over about 0.1 eV.", "A label such as S1 counts that element's sites, in the structure's order.", "The formation energy is relative to ω-Ti (lower in r²SCAN than its usual form), bcc V and orthorhombic S₈.", "Our list of phases has no other structure of this formula, so none was compared.", "The relaxed crystal is itself among the listed phases, one from the Materials Project.", "Without a U, r²SCAN can turn an insulating sulfide or selenide with moments into a metal, as r²SCAN did GaV₄S₈ in our tests, though most such metals had no gap in HSE06 either.", "r²SCAN can give a metal moments that are too large, or that the real one lacks, and can choose the wrong order."], "caution": "Some of these results are doubtful; see the notes after them.", "structure": {"cell": {"a": 13.042, "b": 3.395, "c": 6.038, "beta": 116.67}, "sites": [["Ti", "4i", 0.2561, 0, 0.2833], ["V", "2a", 0, 0, 0], ["S", "4i", 0.1181, 0, 0.4473], ["S", "4i", 0.3679, 0, 0.0289]], "relaxed_in": "r²SCAN", "before_relaxation": {"source": "a calculated one from the Materials Project", "space_group": "C2/m", "cell": {"a": 12.946, "b": 3.447, "c": 6.065, "beta": 116.74}, "sites": [["Ti", "4i", 0.257, 0, 0.2866], ["V", "2a", 0, 0, 0], ["S", "4i", 0.117, 0, 0.448], ["S", "4i", 0.3661, 0, 0.0238]]}}, "values": {"formation_energy_eV_per_atom": -1.56, "energy_above_hull_meV_per_atom": 0, "cohesive_energy_eV_per_atom": 5.25, "band_gap_eV": 0.0, "states_at_fermi_level_per_eV_per_atom": 0.31, "unenhanced_sommerfeld_coefficient_mJ_per_K2_per_mol_of_atoms": 0.74, "density_g_per_cm3": 3.82, "volume_Å3_per_atom": 17.06, "magnetic_order": "antiferromagnetic", "kind_of_order_is_decided_in_this_method": true, "net_moment_μB_per_formula_unit": 0.0, "dimensions_of_bonding": 3, "is_polar": false, "nearest_neighbours_Å": {"Ti–S": 2.41, "V–S": 2.44}, "neighbours": {"Ti": "6 S (3 at 2.41, 2 at 2.51 and 1 at 2.55 Å), 1 V at 2.99 Å and 2 Ti at 3.18 Å [TiS₆ octahedron, angles 84 to 97°]", "V": "6 S (2 at 2.44 and 4 at 2.48 Å) and 2 Ti at 2.99 Å [VS₆ octahedron, angles 86 to 94°]", "S1": "3 Ti at 2.41 Å and 1 V at 2.44 Å", "S2": "2 V at 2.48 Å and 3 Ti (2 at 2.51 and 1 at 2.55 Å)"}, "shortest_distances_of_other_pairs_Å": {"V–V": 3.39}, "lowest_mixture_of_other_formulas": [{"formula": "Ti3VS6", "space_group": "R-3", "share_of_atoms": 0.476, "formation_energy_eV_per_atom": -1.562, "structure_is_from": "the Materials Project"}, {"formula": "Ti3S4", "space_group": "P6_3/m", "share_of_atoms": 0.333, "formation_energy_eV_per_atom": -1.663, "structure_is_by_analogy": true}, {"formula": "VS", "space_group": "P6_3/mmc", "share_of_atoms": 0.191, "formation_energy_eV_per_atom": -1.319, "structure_is_from": "the Materials Project"}], "energy_above_that_mixture_meV_per_atom": -10}, "notes_on_the_results": {"notes": ["Through its 6 S, Ti shares a face with 1 V, edges with 6 Ti, and corners with 6 V. Through its 6 S, V shares faces with 2 Ti, edges with 2 V, and corners with 12 Ti.", "In its magnetic order, a distortion shifts atoms by up to 0.05 Å, which is averaged out in the structure that is given."]}, "run_times": {"relaxation_and_ground_state": ["r²SCAN single point, 2 runs (7 atoms): 9 s (80 k-points, spin-polarised) and 11 s (384 k-points, light settings) on 4 vCPUs (AMD EPYC).", "r²SCAN single point, 18 runs (spin-polarised): from 4 s (7 atoms, 432 k-points, light settings) to 64 s (28 atoms, 216 k-points) on 16 vCPUs (AMD EPYC), summing to 5.6 min.", "r²SCAN relaxation, 3 runs (spin-polarised): from 16 s (7 atoms, 384 k-points, 8 steps) to 55 s (28 atoms, 90 k-points, 6 steps) on 16 vCPUs (AMD EPYC), summing to 1.7 min.", "r²SCAN single point (7 atoms, 384 k-points, spin-polarised, light settings): 21 s on 16 vCPUs (AMD EPYC).", "r²SCAN single point with band energies (28 atoms, 216 k-points, bands at 250 k-points, spin-polarised): 3.4 min on 16 vCPUs (AMD EPYC).", "Together these used 3.0 vCPU-hours."]}}